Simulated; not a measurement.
{"step": "CH2CHCH2O* → CH2CHCHO* + H*", "face": "Rh(111)", "about": "Part of a network of reactions for the thermal atomic layer deposition of Rh on itself. The slab was cut from the crystal at rev-vdW-DF2's lattice (a = 3.811 Å), and is 6.6 Å thick, with its lowest 50% of atoms held. In rev-vdW-DF2's tests of this slab with Cl, CO and an adatom, a finer k-mesh than the energies' moved an energy of adsorption by up to 0.01 eV (0.6%), a wider cell (where the site was the same) by 0.04 eV (2.1%), and more held layers by 0.06 eV (3.0%), where the percentages are of those energies' mean size. The clean slab has no moment in rev-vdW-DF2, but r²SCAN+rVV10 has a magnetic state that is 3 meV an atom lower, which isn't used.", "method": "Plane-wave PAW DFT in our DFT code. rev-vdW-DF2 made the structures and vibrations, from starts that learned potentials proposed, and r²SCAN+rVV10, optB88-vdW and RPBE are single points on those structures. optB88-vdW is close kin to rev-vdW-DF2, so their agreement shows little, and RPBE has no dispersion, so it binds large fragments too weakly. A star marks what is adsorbed. Each fragment is alone in its cell on a clean face, where a film that grows is crowded and rough. Energies are electronic, with no zero-point energy unless they say so. The slab is Rh64, with its lowest 32 atoms held, in a cell of 1.01 nm² by 22.5 Å, with a dipole correction. Its k-mesh is 2×2 shifted for structures and 3×3 shifted for energies, which are extrapolated from a Gaussian smearing of 0.2 eV. Each energy had a search for lower electronic states. rev-vdW-DF2's also tested for a magnet, and the other methods have spin only where it found one. Wavenumbers are with the slab held still, so by the reduced mass the stretch of a bond to one of its atoms is too low, by up to about half where that atom is much the lighter. Reactants and products are each at their lowest found, and apart, from runs that aren't among those timed here. Atoms count as bonded within 1.22 times the sum of their covalent radii plus 0.1 Å, and hollows of different stacking aren't told apart.", "search": "The learned potential PET-MAD began 18 scans and 40 guesses with the bonds half made, and refined the lowest, which it also tried at 24 other places. Another learned potential climbed from 32 copies of the lowest tops. DFT tried 3 of the lowest paths, and a lower one may exist. Moves between sites and conformers are taken to be faster than the step. One calculator jumped between all these structures, which is the likely cause of any warning on its trajectory's energy.", "known_errors": ["Against 15 barriers of small molecules on Ru, Rh, Ir and NiAl, derived from measurements (three are those of functionals that match molecular beams, one of them RPBE), the mean absolute error was 0.41 eV (46% of the mean size) in rev-vdW-DF2, 0.50 (55%) in r²SCAN+rVV10, 0.35 (39%) in optB88-vdW and 0.16 (18%) in RPBE. On average rev-vdW-DF2 put the 7 from the gas 0.56 eV (77%) too low, the 5 splittings on the surface 0.29 eV (31%) too low and the 3 recombinations 0.28 eV (22%) too high. In rev-vdW-DF2, 29 differences between them of over 0.2 eV (0.87 on average) were 58% off, and 86% had the right sign. So rev-vdW-DF2 missed our pass mark (0.2 eV and 25%, with differences under 50% off and 85% right in sign). RPBE met it. Trends between faces are barely tested. No measured case had a halogen, a precursor or a large ligand, or was on Mo or a silicide.", "A random 162 steps were searched again on PET-MAD alone, about three times as hard and from another seed. In rev-vdW-DF2 its top was over 0.1 eV lower (about 14% of a typical barrier) in 24, and that much higher in 11. Only 10 of the lower ones were converged saddles that lead to the products, and those were at most 0.5 eV lower.", "As a test of the program alone, VASP made r²SCAN+rVV10 single points on the same structures for 1099 steps of smaller fragments without spin. Its barriers differed from our DFT code's by a mean 0.004 eV (0.6% of their mean size), and by at most 0.03."], "outcome": "The top is a saddle that was converged on DFT's forces, with a negative curvature along its mode. DFT relaxations from its two sides gave the structures before and after it. Those could stop at 0.05 eV/Å, so either may be a shelf and no true minimum.", "top_above_the_reactants_eV": {"rev-vdW-DF2": 0.22, "r²SCAN+rVV10": 0.21, "optB88-vdW": 0.3, "RPBE": 0.27, "range": "0.09 eV, 36% of their mean size (0.09 eV without RPBE)"}, "reaction_energy_eV": {"rev-vdW-DF2": -0.68, "r²SCAN+rVV10": -0.76, "optB88-vdW": -0.6, "RPBE": -0.56, "range": "0.20 eV, 31% of their mean size (0.16 eV without RPBE)", "signs": "agree"}, "rates": {"about": "By transition-state theory, at kT/h over the highest in free energy of the top and the two sides, with no tunnelling, diffusion or count of equivalent paths. Where two fragments meet, a constant is per site, and is to be multiplied by both coverages. The adsorbate's atoms vibrate harmonically on a rigid slab, with imaginary modes and those under 50 cm⁻¹ raised to that, which understates the entropy of what is loosely bound.", "°C": [200, 300, 400], "forward": {"rev-vdW-DF2_zero_point_change_to_the_top_eV": -0.17, "rev-vdW-DF2_prefactor_over_the_top_at_300_°C_per_s": "6.6e+12", "log10_rate_constant_per_s": {"rev-vdW-DF2": [12.2, 12.3, 12.5], "r²SCAN+rVV10": [12.3, 12.4, 12.6], "optB88-vdW": [11.3, 11.6, 11.9], "RPBE": [11.7, 11.9, 12.1], "range": [1.0, 0.8, 0.7], "range_without_RPBE": [1.0, 0.8, 0.7]}}, "backward": {"rev-vdW-DF2_zero_point_change_to_the_top_eV": -0.01, "rev-vdW-DF2_prefactor_over_the_top_at_300_°C_per_s": "1.9e+13", "log10_rate_constant_per_s": {"rev-vdW-DF2": [3.7, 5.4, 6.6], "r²SCAN+rVV10": [3.0, 4.8, 6.1], "optB88-vdW": [3.7, 5.5, 6.7], "RPBE": [4.5, 6.1, 7.2], "range": [1.5, 1.3, 1.1], "range_without_RPBE": [0.7, 0.7, 0.6]}}}, "in_rev-vdW-DF2": {"apart": {"CH2CHCH2O*": "C to 1 Rh (×2); O to 2 Rh", "CH2CHCHO*": "C to 1 Rh (×3); O to 2 Rh", "H*": "H to 3 Rh"}, "along_the_path": {"before": {"eV_against_the_top_on_the_structures_mesh": -0.14, "parting_C6–H7_Å": 1.19, "bonded": "C to 1 Rh (×2); H to 1 Rh; O to 1 Rh"}, "top": {"eV_against_the_top_on_the_structures_mesh": 0.0, "parting_C6–H7_Å": 1.53, "bonded": "C to 1 Rh (×3); H to 1 Rh; O to 1 Rh"}, "after": {"eV_against_the_top_on_the_structures_mesh": -0.8, "parting_C6–H7_Å": 2.75, "bonded": "C to 1 Rh (×3); H to 3 Rh; O to 1 Rh"}}, "at_the_top": {"bonds_to_the_slab_Å": {"C1–Rh(s)": [2.15], "C4–Rh(s)": [2.17], "C6–Rh(s)": [2.4], "H7–Rh(s)": [1.63], "O9–Rh(s)": [2.04]}, "own_bonds_Å": {"C1–H2": 1.09, "C1–H3": 1.09, "C1–C4": 1.42, "C4–H5": 1.1, "C4–C6": 1.49, "C6–H8": 1.11, "C6–O9": 1.33}, "bader_charge_e": -0.36, "bader_charges_e": {"C1": -0.1, "H2": 0.05, "H3": 0.06, "C4": -0.08, "H5": 0.05, "C6": 0.62, "H7": -0.02, "H8": 0.06, "O9": -1.0}, "work_function_eV": {"clean": 5.43, "with_it": 4.82}, "d_band_centre_of_the_bonded_atoms_when_clean_eV": -1.77, "largest_move_of_a_slab_atom_Å": 0.17, "wavenumbers_cm-1": "724i 90 102 148 265 312 353 426 502 562 629 738 848 896 923 1007 1037 1156 1194 1285 1332 1423 1862 2849 3004 3011 3093", "structure_Å": "C1 0.00 0.00 2.23; H2 -0.16 1.02 2.58; H3 0.99 -0.42 2.45; C4 -1.11 -0.89 2.16; H5 -2.10 -0.53 2.46; C6 -0.91 -2.36 2.26; H7 -2.04 -3.16 1.63; H8 -1.37 -2.79 3.18; O9 0.31 -2.85 2.03; Rh(s) -0.54 -0.24 0.16; Rh(s) -1.88 -2.64 0.09; Rh(s) 0.83 -2.65 0.07"}}, "run_times": ["a search for a fragment's poses with the learned potential PET-MAD (73 atoms): 207 s on 16 vCPUs (AMD EPYC).", "a search for a step's saddles with the learned potential PET-MAD (73 atoms): 719 s on 16 vCPUs (AMD EPYC).", "rev-vdW-DF2 search for a saddle and its ends in our DFT code, with the learned potential PET-MAD choosing the steps (73 atoms): 492 s on 16 vCPUs (AMD EPYC).", "rev-vdW-DF2 relaxation of a slab in our DFT code (64 atoms): 27 s on 16 vCPUs (AMD EPYC).", "rev-vdW-DF2 single point on a slab in our DFT code, with a search for lower electronic states, 3 runs (64 to 73 atoms): 21 to 254 s each on 16 vCPUs (AMD EPYC).", "r²SCAN+rVV10 single point on a slab in our DFT code, with a search for lower electronic states, 2 runs (64 to 73 atoms): 103 to 136 s each on 16 vCPUs (AMD EPYC).", "optB88-vdW single point on a slab in our DFT code, with a search for lower electronic states, 2 runs (64 to 73 atoms): 43 to 62 s each on 16 vCPUs (AMD EPYC).", "RPBE single point on a slab in our DFT code, with a search for lower electronic states, 2 runs (64 to 73 atoms): 26 to 38 s each on 16 vCPUs (AMD EPYC).", "searches for saddles and their ends with a learned potential, and not DFT (73 atoms): 18 s on one shared H100.", "rev-vdW-DF2 force constants of an adsorbate by finite differences in our DFT code, 2 runs (73 atoms): 322 to 347 s each on 16 vCPUs (AMD EPYC)."]}